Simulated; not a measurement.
{"formula": "Pa2MoSi2", "space_group": "P4/mbm", "property": "Bader charges", "method": {"name": "r²SCAN, with Bader's analysis of the density", "program": "our DFT code", "known_error": "In our tests on over 100 crystals, our DFT code's and VASP's mean charges of an element differed by 0.01 e in the median, and by about 0.3 e at most, in perchlorates, where our DFT code's match a calculation with all the electrons."}, "notes": ["A Bader charge is not an oxidation state: in a salt it's usually smaller, and in an alloy it also counts how the atoms share the space.", "Our own script averages the atoms' charges, and gives any maximum of the density on a bond between two like atoms of a non-metal or metalloid to those atoms.", "Electrons between the atoms, as in an electride, count as an atom's unless the density has a maximum there.", "The values leave out spin–orbit coupling.", "The remaining notes are on the crystal's structure and ground state.", "Few compounds of Pa have been made, so a missing competing phase is likelier than usual.", "DFT can miss strong correlation in the 5f bands of protactinium, so the real states at the Fermi level may be quite different."], "caution": "The crystal's structure or ground state is in some doubt; see the notes after the results.", "values": {"mean_charges_e": {"Pa": 1.23, "Mo": -0.22, "Si": -1.12}, "mean_basin_volumes_Å3": {"Pa": 21.2, "Mo": 19.9, "Si": 17.7}}, "structure": {"cell": {"a": 6.743, "c": 4.293}, "sites": [["Pa", "4g", 0.1771, 0.6771, 0], ["Mo", "2b", 0, 0, 0.5], ["Si", "4h", 0.3731, 0.8731, 0.5]], "relaxed_in": "r²SCAN", "starting_structure": "a calculated one from the Alexandria database"}, "ground_state": {"method": "r²SCAN", "program": "our DFT code", "energy_above_hull_meV_per_atom": 42, "magnetic_order": "none"}, "notes_on_the_results": {"notes": ["The remaining notes are on the crystal's structure and ground state.", "The crystal lies 42 meV per atom above another structure of this formula, one built by analogy with a form of Pa₂OsSi₂, in space group Immm."]}, "run_times": {"this_property": ["Our DFT code, r²SCAN single point with Bader charges (10 atoms, 448 k-points): 29 s on 4 vCPUs (AMD EPYC)."]}}